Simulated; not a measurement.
{"series": "Wet etching of Si(OH)₃–CH₂Cl, with 3 further water molecules", "what_changes": "the etchant", "about": "These values are gathered from the members' own records, and the series may have further members that aren't given here. A pair of members is compared in the methods that have both. The methods disagree on it if two put it in opposite orders, each by more than any stated margin, and it's otherwise too close to tell if one is within that margin. Signs are counted likewise. A percentage is null where the mean size is within the margin. Agreement between methods doesn't show that they're right.", "quantities": [{"quantity": "the free-energy barrier at 25 °C, in kJ/mol, as the largest rise from the separate reactants, their complex or an intermediate", "methods_and_checks": ["Each cluster is a free molecule, whose name gives the bond that breaks after a dash, or as atoms 1 and 2 of its SMILES, and one step's rate isn't a film's etch rate. The functionals' values are def2-TZVPD single points by PySCF 2.15.1, in SMD water unless another continuum is named, on B3LYP-D4's structures, which a learned potential proposed, and with B3LYP-D4's vibrations. Any CCSD(T) is Psi4 1.11's DLPNO, with MP2's correction to the basis limit and ωB97M-V's solvation. The separate reactants are the cluster alone, and the etchant with its waters, each at 1 mol/L but for water, which is pure. Every method's barrier is along the path whose top is the lowest found by ωB97M-V, though it may start from a minimum beside that path, and every method's highest free energy is on that same path, which needn't be the lowest by the other methods. These calculations missed their check against measurements. ωB97M-V's barriers are 13 kJ/mol (17%) off on average for molecules in water, and order 49 of 53 clearly different pairs rightly, but its differences are about as far off as the measured ones are large. Against films' etch rates it's 27 kJ/mol (30%) off for Si, Ge and their compounds, and 44 (54%) too low for metals' oxides. It orders only 24 of 35 clear pairs of films rightly, and wrongly makes nitride faster than silica in dilute HF, and Ge slower than Si in H₂O₂.", {"for": ["OH⁻", "H₃O⁺ (hydrolysis)"], "about": "Water's own path also runs in such a bath, so a barrier above water's doesn't mean that this etchant slows the step."}, {"for": ["H₃O⁺ (hydrolysis)"], "about": "H₃O⁺ has to stay beside the bond, and one of its own few waters attacks, so its barrier is probably higher than in a bath. "}], "members": [{"member": "water", "note": "Associative.", "ωB97M-V": 170.8, "PBE0-D3(BJ)": 165.0, "r²SCAN-D4": 155.4, "LC-ωPBE-D3(BJ)": 183.9, "CCSD(T)": 180.3, "ωB97M-V in C-PCM": 173.4}, {"member": "OH⁻", "note": "Associative.", "ωB97M-V": 92.2, "PBE0-D3(BJ)": 100.4, "r²SCAN-D4": 97.9, "LC-ωPBE-D3(BJ)": 107.9, "CCSD(T)": 93.6, "ωB97M-V in C-PCM": 86.5}, {"member": "H₃O⁺ (hydrolysis)", "note": "Direct.", "PBE0-D3(BJ)": 194.3, "r²SCAN-D4": 179.1, "LC-ωPBE-D3(BJ)": 201.0, "CCSD(T)": 206.8, "ωB97M-V in C-PCM": 198.5}, {"member": "HF", "note": "Associative.", "ωB97M-V": 146.8, "PBE0-D3(BJ)": 143.3, "r²SCAN-D4": 133.4, "LC-ωPBE-D3(BJ)": 161.9, "CCSD(T)": 152.1, "ωB97M-V in C-PCM": 150.4}, {"member": "F⁻", "note": "Associative.", "ωB97M-V": 124.6, "PBE0-D3(BJ)": 126.0, "r²SCAN-D4": 116.6, "LC-ωPBE-D3(BJ)": 146.5, "CCSD(T)": 123.1, "ωB97M-V in C-PCM": 112.8}, {"member": "HF₂⁻", "note": "Associative.", "ωB97M-V": 137.9, "PBE0-D3(BJ)": 135.7, "r²SCAN-D4": 121.2, "LC-ωPBE-D3(BJ)": 158.2, "CCSD(T)": 142.9, "ωB97M-V in C-PCM": 127.5}]}, {"quantity": "the path's highest free energy above the separate reactants at 25 °C, in kJ/mol", "methods_and_checks": ["Each cluster is a free molecule, whose name gives the bond that breaks after a dash, or as atoms 1 and 2 of its SMILES, and one step's rate isn't a film's etch rate. The functionals' values are def2-TZVPD single points by PySCF 2.15.1, in SMD water unless another continuum is named, on B3LYP-D4's structures, which a learned potential proposed, and with B3LYP-D4's vibrations. Any CCSD(T) is Psi4 1.11's DLPNO, with MP2's correction to the basis limit and ωB97M-V's solvation. The separate reactants are the cluster alone, and the etchant with its waters, each at 1 mol/L but for water, which is pure. Every method's barrier is along the path whose top is the lowest found by ωB97M-V, though it may start from a minimum beside that path, and every method's highest free energy is on that same path, which needn't be the lowest by the other methods. These calculations missed their check against measurements. ωB97M-V's barriers are 13 kJ/mol (17%) off on average for molecules in water, and order 49 of 53 clearly different pairs rightly, but its differences are about as far off as the measured ones are large. Against films' etch rates it's 27 kJ/mol (30%) off for Si, Ge and their compounds, and 44 (54%) too low for metals' oxides. It orders only 24 of 35 clear pairs of films rightly, and wrongly makes nitride faster than silica in dilute HF, and Ge slower than Si in H₂O₂.", {"for": ["OH⁻", "H₃O⁺ (hydrolysis)"], "about": "Water's own path also runs in such a bath, so a barrier above water's doesn't mean that this etchant slows the step."}, {"for": ["H₃O⁺ (hydrolysis)"], "about": "H₃O⁺ has to stay beside the bond, and one of its own few waters attacks, so its barrier is probably higher than in a bath. "}], "members": [{"member": "water", "ωB97M-V": 170.8, "PBE0-D3(BJ)": 165.0, "r²SCAN-D4": 155.4, "LC-ωPBE-D3(BJ)": 183.9, "CCSD(T)": 180.3, "ωB97M-V in C-PCM": 173.4}, {"member": "OH⁻", "ωB97M-V": 79.2, "PBE0-D3(BJ)": 84.8, "r²SCAN-D4": 78.2, "LC-ωPBE-D3(BJ)": 100.7, "CCSD(T)": 79.1, "ωB97M-V in C-PCM": 66.3}, {"member": "H₃O⁺ (hydrolysis)", "PBE0-D3(BJ)": 194.3, "r²SCAN-D4": 179.1, "LC-ωPBE-D3(BJ)": 201.0, "CCSD(T)": 206.8, "ωB97M-V in C-PCM": 198.5}, {"member": "HF", "ωB97M-V": 146.8, "PBE0-D3(BJ)": 143.3, "r²SCAN-D4": 133.4, "LC-ωPBE-D3(BJ)": 161.9, "CCSD(T)": 152.1, "ωB97M-V in C-PCM": 150.4}, {"member": "F⁻", "ωB97M-V": 124.6, "PBE0-D3(BJ)": 126.0, "r²SCAN-D4": 116.3, "LC-ωPBE-D3(BJ)": 146.5, "CCSD(T)": 123.1, "ωB97M-V in C-PCM": 112.8}, {"member": "HF₂⁻", "ωB97M-V": 137.9, "PBE0-D3(BJ)": 135.7, "r²SCAN-D4": 121.2, "LC-ωPBE-D3(BJ)": 158.2, "CCSD(T)": 142.9, "ωB97M-V in C-PCM": 127.5}]}, {"quantity": "the free energy of the whole reaction with the neutral reagent, between separate molecules with no explicit water at 25 °C, in kJ/mol", "methods_and_checks": ["Each cluster is a free molecule, whose name gives the bond that breaks after a dash, or as atoms 1 and 2 of its SMILES, and one step's rate isn't a film's etch rate. The functionals' values are def2-TZVPD single points by PySCF 2.15.1, in SMD water unless another continuum is named, on B3LYP-D4's structures, which a learned potential proposed, and with B3LYP-D4's vibrations. Any CCSD(T) is Psi4 1.11's DLPNO, with MP2's correction to the basis limit and ωB97M-V's solvation. The separate reactants are the cluster alone, and the etchant with its waters, each at 1 mol/L but for water, which is pure.", "Against eight measured equilibria, ωB97M-V's net reactions are 28 kJ/mol (109%) too favourable for the four in which HF replaces a borate's OH, and 6 (47%) off on average for the rest.", {"for": ["HF"], "about": "Against the NBS tables (Wagman et al., J. Phys. Chem. Ref. Data 11, Suppl. 2, 1982), ωB97M-V in SMD hydrates a lone HF 14 kJ/mol (43%) too weakly, and a water 4 kJ/mol (16%) too strongly, which by itself makes the side with HF too high."}], "members": [{"member": "water", "ωB97M-V": -112.2, "PBE0-D3(BJ)": -107.1, "r²SCAN-D4": -115.6, "LC-ωPBE-D3(BJ)": -108.2, "CCSD(T)": -112.6, "ωB97M-V in C-PCM": -118.2}, {"member": "HF", "ωB97M-V": -146.3, "PBE0-D3(BJ)": -140.0, "r²SCAN-D4": -151.9, "LC-ωPBE-D3(BJ)": -141.3, "CCSD(T)": -147.8, "ωB97M-V in C-PCM": -150.0}], "agreement": {"margin": 4.0, "all methods": {"on_each_member's_sign": {"agree": 2, "disagree": 0}, "on_each_pair's_order": {"agree": 1, "disagree": 0}}, "PBE0-D3(BJ) against ωB97M-V": {"on_each_member's_sign": {"agree": 2, "disagree": 0}, "on_each_pair's_order": {"agree": 1, "disagree": 0}, "mean_difference": 5.7, "mean_absolute_difference_as_percent_of_the_mean_size": 4.4, "mean_absolute_difference_in_changes_between_members_as_percent_of_their_mean_size": 3.5}, "r²SCAN-D4 against ωB97M-V": {"on_each_member's_sign": {"agree": 2, "disagree": 0}, "on_each_pair's_order": {"agree": 1, "disagree": 0}, "mean_difference": -4.5, "mean_absolute_difference_as_percent_of_the_mean_size": 3.5, "mean_absolute_difference_in_changes_between_members_as_percent_of_their_mean_size": 6.5}, "LC-ωPBE-D3(BJ) against ωB97M-V": {"on_each_member's_sign": {"agree": 2, "disagree": 0}, "on_each_pair's_order": {"agree": 1, "disagree": 0}, "mean_difference": 4.5, "mean_absolute_difference_as_percent_of_the_mean_size": 3.5, "mean_absolute_difference_in_changes_between_members_as_percent_of_their_mean_size": 2.9}, "CCSD(T) against ωB97M-V": {"on_each_member's_sign": {"agree": 2, "disagree": 0}, "on_each_pair's_order": {"agree": 1, "disagree": 0}, "mean_difference": -0.95, "mean_absolute_difference_as_percent_of_the_mean_size": 0.7, "mean_absolute_difference_in_changes_between_members_as_percent_of_their_mean_size": 3.2}, "ωB97M-V in C-PCM against ωB97M-V": {"on_each_member's_sign": {"agree": 2, "disagree": 0}, "on_each_pair's_order": {"agree": 1, "disagree": 0}, "mean_difference": -4.85, "mean_absolute_difference_as_percent_of_the_mean_size": 3.8, "mean_absolute_difference_in_changes_between_members_as_percent_of_their_mean_size": 6.7}}}]}